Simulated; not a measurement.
{"formula": "Sr2RhPdIn4", "space_group": "Amm2", "property": "orbital make-up of the electronic states", "method": {"name": "r²SCAN, with Löwdin's projections of the states", "program": "our DFT code", "known_error": "In our tests on 61 crystals, our DFT code and VASP agreed within 0.05 eV on a centre and 1 point on a share nine times in ten, but another choice of orbitals often changes a share by 10 to 60% of itself, and typically moves a centre by 0.1 eV, or by 0.3 for an early metal's d and 0.7 for a metal's p."}, "notes": ["Our DFT code projects the states on free atoms' orbitals, made orthogonal by Löwdin's method, and our own script averages over energy, so counts and shares are approximate.", "A shell's centre is the mean energy of the middle 80% of its filled states, over all its element's atoms, and its marks are the means around their 10% and 90% points. Its count includes its share of the bonds, so a formally empty shell has one too.", "Energies are from the Fermi level, and states are counted down to −12 eV, or −17 for In 5s and In 5p. A shell may have gaps between its marks, so its centre is a mean and needn't be a level. Weight in a distant band can pull a mark far out, and the centre too.", "Densities of states are of both spins, and are converged to about 5%, except beside narrow peaks and in dips. Those at the Fermi level are averaged over about 0.1 eV, so beside a steep edge they take in its tail.", "The rest of the states lies in shells that aren't named, such as most elements' outer s, or in no orbital, as between the atoms. Most metals' empty p shells aren't projected on, so their neighbours' counts and shares take in part of that weight.", "The empty d shell of Sr is projected on for the shares, and not for the counts.", "The d shell of Sr is wide enough to take in part of the neighbours' states, so its weight at the Fermi level can be too high.", "These states are calculated without spin–orbit coupling, which would split In 5p."], "values": {"filled_shells": {"Rh 4d": {"electrons_per_atom": 8.6, "centre_eV": -1.95, "lower_mark_eV": -3.3, "upper_mark_eV": -0.9}, "Pd 4d": {"electrons_per_atom": 9.4, "centre_eV": -3.16, "lower_mark_eV": -4.2, "upper_mark_eV": -2.1}, "In 5s": {"electrons_per_atom": 1.2, "centre_eV": -5.64, "lower_mark_eV": -7.7, "upper_mark_eV": -1.8}, "In 5p": {"electrons_per_atom": 2.3, "centre_eV": -2.48, "lower_mark_eV": -6.0, "upper_mark_eV": -0.4}}, "states_at_the_fermi_level_per_eV_per_atom": 0.43, "mean_states_per_eV_per_atom_in_ranges_from_the_fermi_level": {"−1.5 to 0 eV": 0.56, "−0.3 to 0 eV": 0.45, "0 to 0.3 eV": 0.4, "0 to 1.5 eV": 0.38}, "shares_at_the_fermi_level_percent": {"In 5p": 48, "Sr 4d": 18, "Rh 4d": 16, "In 5s": 6, "Pd 4d": 4, "the rest": 7}, "states_at_the_fermi_level_per_eV_per_atom_of_its_element": {"Sr 4d": 0.31, "Rh 4d": 0.54, "Pd 4d": 0.14, "In 5s": 0.055, "In 5p": 0.41}}, "structure": {"cell": {"a": 7.934, "b": 4.508, "c": 10.916}, "sites": [["Sr", "2a", 0, 0, 0], ["Sr", "2b", 0.5, 0, 0.1163], ["Rh", "2a", 0, 0, 0.2751], ["Pd", "2b", 0.5, 0, 0.8384], ["In", "4c", 0.1919, 0, 0.7145], ["In", "4c", 0.302, 0, 0.401]], "relaxed_in": "r²SCAN", "starting_structure": "a calculated one from the Open Quantum Materials Database"}, "ground_state": {"method": "r²SCAN", "program": "our DFT code", "energy_above_hull_meV_per_atom": 0, "magnetic_order": "none"}, "notes_on_the_results": {"notes": ["Within 1.5 eV of the Fermi level the density of states, per eV and atom and averaged over about 0.1 eV, is highest (0.72) at −1.35 eV. Within 1.5 eV of the Fermi level it is lowest (0.28) at +1.35 eV."]}, "run_times": {"this_property": ["Our DFT code, r²SCAN single point with density of states, 2 runs (8 atoms, 405 k-points, 2,304-point k-mesh for the density of states): 50 to 80 s each on 16 vCPUs (AMD EPYC).", "Of these, the runs added for the analysis of the shells (methods run: r²SCAN) used 21 vCPU-minutes.", "Of these, the runs added for the analysis of the Fermi level (methods run: r²SCAN) used 13 vCPU-minutes.", "A calculation may also rest on runs that weren't added for it."]}}